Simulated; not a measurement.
{"material": "amorphous La₀.₆Ga₀.₄O₁.₅ on 4H-SiC", "family": "amorphous insulators on GaN and silicon carbide", "design": {"channel": "4H-SiC", "host": "La", "guest": "Ga", "share": 0.4, "nitrogen": 0}, "what": "one periodic stack of amorphous La₀.₆Ga₀.₄O₁.₅ and 4H-SiC(0001), with two interfaces", "formula": "Ga15La23C120H24O69Si120", "method": "Quenched from the melt with the learned potential PET-MAD, and partly relaxed in r²SCAN with the channel's inner planes held. The barriers use this stack's line-up, HSE06 edges for the channel, and dielectric-dependent PBE0 edges for the vibrating glass. The channel is two mirrored halves, whose backs are capped with hydrogen and face each other across a gap.", "check_against_measurements": {"summary": "Barriers for holes were compared with 18 photoemission values from three groups, mostly of simple oxides on GaN. A change of insulator within one group's values was 0.63 eV off, against 1.03 eV for predicting no change, but among the metal oxides alone it was hardly better than predicting no change. Barriers for electrons failed the same check (1.6 eV off, no better than no change), and oxynitrides, the interface's own dipole and the other properties are unchecked.", "properties": {"barrier for holes": {"bar": "missed, with an error in a change of 0.63 eV, where 0.5 was allowed and predicting no change gives 1.03", "least_change_taken_as_resolved": "0.65 eV"}}, "failed": {"barrier for electrons": "an error in a change of 1.63 eV, against a bar of 0.50 and 1.60 for predicting no change"}}, "known_limit": "Against 12 measured cases on GaN and SiC, ten of this method's conduction edges were within about 0.8 eV, as often high as low. MgO's was about 3 eV too low, and that of an oxide of Al and Ti 1.5 eV too high. So a change in the barrier for electrons between insulators was no better than predicting none.", "caveats": ["By our own rule, a cell is partly crystallised if its cations' strongest Bragg peak is over half a perfect crystal's. Glassy ones have 0.15 to 0.4 of it, and some lie between.", "The hybrid's gaps of these glasses can miss those of real films by about 2 eV either way. Silica's is 9.9 eV against a measured 8.9 (Afanas'ev and Stesmans, 2000), and MgO's barriers on GaN are 2.3 eV for holes and 0.1 for electrons, against a measured 1.2 and 2.8 (Supardan and colleagues, 2019)."], "quench_ps": 13.8, "partly_crystallised": false, "strongest_bragg_peak_of_the_cations": 0.216, "barriers_ev": {"electrons": 0.055, "holes": 2.168}, "r2scan_gap_at_one_k_point_ev": 1.887, "largest_force_left_ev_angstrom": 0.077, "structure_from_learned_potential": {"lattice_angstrom": [[9.228, 5.328, 0.0], [-9.228, 5.328, 0.0], [0.0, 0.0, 45.976]], "sites_fractional": [["Si", 0.9938, 0.4901, 0.5954], ["Si", 0.1682, 0.8368, 0.5959], ["Si", 0.001, 0.9969, 0.5955], ["Si", 0.1658, 0.3306, 0.5954], ["Si", 0.3313, 0.6666, 0.5969], ["Si", 0.3351, 0.1667, 0.5951], ["Si", 0.4999, 0.4991, 0.597], ["Si", 0.6674, 0.8298, 0.5956], ["Si", 0.5011, 0.9964, 0.5968], ["Si", 0.6624, 0.3323, 0.5957], ["Si", 0.8357, 0.6645, 0.5973], ["Si", 0.8346, 0.1629, 0.5947], ["C", 0.1634, 0.6642, 0.5834], ["C", 0.3365, 0.0002, 0.5824], ["C", 0.1669, 0.1645, 0.5821], ["C", 0.333, 0.4996, 0.5835], ["C", 0.4998, 0.8303, 0.5824], ["C", 0.4987, 0.3341, 0.5818], ["C", 0.6677, 0.6635, 0.5831], ["C", 0.8337, 0.9963, 0.5821], ["C", 0.6673, 0.1659, 0.5832], ["C", 0.8307, 0.4972, 0.5824], ["C", 0.9996, 0.8314, 0.5823], ["C", 1.0, 0.3287, 0.5812], ["Si", 0.1661, 0.6664, 0.5418], ["Si", 0.334, 1.0, 0.5413], ["Si", 0.1665, 0.1662, 0.5411], ["Si", 0.3335, 0.5002, 0.5417], ["Si", 0.4997, 0.8327, 0.5414], ["Si", 0.4999, 0.3339, 0.541], ["Si", 0.6668, 0.6658, 0.5416], ["Si", 0.8334, 0.9992, 0.541], ["Si", 0.6666, 0.1666, 0.5415], ["Si", 0.8327, 0.4998, 0.5414], ["Si", 0.9996, 0.8328, 0.5413], ["Si", 0.0, 0.3326, 0.5407], ["C", 0.1667, 0.5, 0.5277], ["C", 0.3333, 0.8333, 0.5277], ["C", 0.1667, 1.0, 0.5277], ["C", 0.3333, 0.3333, 0.5277], ["C", 0.5, 0.6667, 0.5277], ["C", 0.5, 0.1667, 0.5277], ["C", 0.6667, 0.5, 0.5277], ["C", 0.8333, 0.8333, 0.5277], ["C", 0.6667, 1.0, 0.5277], ["C", 0.8333, 0.3333, 0.5277], ["C", 0.0, 0.6667, 0.5277], ["C", 0.0, 0.1667, 0.5277], ["Si", 0.1667, 0.5, 0.4865], ["Si", 0.3333, 0.8333, 0.4865], ["Si", 0.1667, 1.0, 0.4865], ["Si", 0.3333, 0.3333, 0.4865], ["Si", 0.5, 0.6667, 0.4865], ["Si", 0.5, 0.1667, 0.4865], ["Si", 0.6667, 0.5, 0.4865], ["Si", 0.8333, 0.8333, 0.4865], ["Si", 0.6667, 1.0, 0.4865], ["Si", 0.8333, 0.3333, 0.4865], ["Si", 0.0, 0.6667, 0.4865], ["Si", 0.0, 0.1667, 0.4865], ["C", 0.1667, 0.6667, 0.4728], ["C", 0.3333, 0.0, 0.4728], ["C", 0.1667, 0.1667, 0.4728], ["C", 0.3333, 0.5, 0.4728], ["C", 0.5, 0.8333, 0.4728], ["C", 0.5, 0.3333, 0.4728], ["C", 0.6667, 0.6667, 0.4728], ["C", 0.8333, 0.0, 0.4728], ["C", 0.6667, 0.1667, 0.4728], ["C", 0.8333, 0.5, 0.4728], ["C", 0.0, 0.8333, 0.4728], ["C", 0.0, 0.3333, 0.4728], ["Si", 0.1667, 0.6667, 0.4317], ["Si", 0.3333, 0.0, 0.4317], ["Si", 0.1667, 0.1667, 0.4317], ["Si", 0.3333, 0.5, 0.4317], ["Si", 0.5, 0.8333, 0.4317], ["Si", 0.5, 0.3333, 0.4317], ["Si", 0.6667, 0.6667, 0.4317], ["Si", 0.8333, 0.0, 0.4317], ["Si", 0.6667, 0.1667, 0.4317], ["Si", 0.8333, 0.5, 0.4317], ["Si", 0.0, 0.8333, 0.4317], ["Si", 0.0, 0.3333, 0.4317], ["C", 1.0, 0.5, 0.4182], ["C", 0.1667, 0.8333, 0.4182], ["C", 0.0, 0.0, 0.4182], ["C", 0.1667, 0.3333, 0.4182], ["C", 0.3333, 0.6667, 0.4182], ["C", 0.3333, 0.1667, 0.4182], ["C", 0.5, 0.5, 0.4182], ["C", 0.6667, 0.8333, 0.4182], ["C", 0.5, 1.0, 0.4182], ["C", 0.6667, 0.3333, 0.4182], ["C", 0.8333, 0.6667, 0.4182], ["C", 0.8333, 0.1667, 0.4182], ["Si", 1.0, 0.5, 0.377], ["Si", 0.1667, 0.8333, 0.377], ["Si", 0.0, 0.0, 0.377], ["Si", 0.1667, 0.3333, 0.377], ["Si", 0.3333, 0.6667, 0.377], ["Si", 0.3333, 0.1667, 0.377], ["Si", 0.5, 0.5, 0.377], ["Si", 0.6667, 0.8333, 0.377], ["Si", 0.5, 1.0, 0.377], ["Si", 0.6667, 0.3333, 0.377], ["Si", 0.8333, 0.6667, 0.377], ["Si", 0.8333, 0.1667, 0.377], ["C", 0.1667, 0.6667, 0.3633], ["C", 0.3333, 0.0, 0.3633], ["C", 0.1667, 0.1667, 0.3633], ["C", 0.3333, 0.5, 0.3633], ["C", 0.5, 0.8333, 0.3633], ["C", 0.5, 0.3333, 0.3633], ["C", 0.6667, 0.6667, 0.3633], ["C", 0.8333, 0.0, 0.3633], ["C", 0.6667, 0.1667, 0.3633], ["C", 0.8333, 0.5, 0.3633], ["C", 0.0, 0.8333, 0.3633], ["C", 0.0, 0.3333, 0.3633], ["H", 0.1667, 0.6667, 0.34], ["H", 0.3333, 0.0, 0.34], ["H", 0.1667, 0.1667, 0.34], ["H", 0.3333, 0.5, 0.34], ["H", 0.5, 0.8333, 0.34], ["H", 0.5, 0.3333, 0.34], ["H", 0.6667, 0.6667, 0.34], ["H", 0.8333, 0.0, 0.34], ["H", 0.6667, 0.1667, 0.34], ["H", 0.8333, 0.5, 0.34], ["H", 0.0, 0.8333, 0.34], ["H", 0.0, 0.3333, 0.34], ["Si", 0.9998, 0.5046, 0.0001], ["Si", 0.1703, 0.8356, 0.9995], ["Si", 0.9909, 0.9932, 0.999], ["Si", 0.1658, 0.3322, 0.9986], ["Si", 0.3326, 0.6654, 0.9998], ["Si", 0.332, 0.1673, 0.9994], ["Si", 0.5, 0.4995, 0.9979], ["Si", 0.6608, 0.8404, 0.9997], ["Si", 0.5029, 0.0093, 0.0009], ["Si", 0.665, 0.3366, 0.0011], ["Si", 0.8328, 0.668, 0.0025], ["Si", 0.8333, 0.1703, 0.9988], ["C", 0.1668, 0.668, 0.0137], ["C", 0.3322, 0.0023, 0.0139], ["C", 0.1617, 0.1628, 0.0126], ["C", 0.3343, 0.499, 0.013], ["C", 0.4956, 0.836, 0.0142], ["C", 0.4977, 0.3347, 0.0138], ["C", 0.6642, 0.67, 0.0124], ["C", 0.8307, 0.0021, 0.0135], ["C", 0.6698, 0.1725, 0.0145], ["C", 0.8327, 0.5018, 0.0145], ["C", 0.0015, 0.8334, 0.0137], ["C", 0.001, 0.3371, 0.0129], ["Si", 0.1669, 0.6669, 0.0547], ["Si", 0.3329, 0.0003, 0.0547], ["Si", 0.1656, 0.1658, 0.054], ["Si", 0.3337, 0.4995, 0.0542], ["Si", 0.4992, 0.8338, 0.0547], ["Si", 0.499, 0.3335, 0.0546], ["Si", 0.6661, 0.667, 0.0544], ["Si", 0.8329, 0.0008, 0.0544], ["Si", 0.6675, 0.1676, 0.0549], ["Si", 0.8334, 0.5003, 0.0553], ["Si", 0.0004, 0.8334, 0.0549], ["Si", 0.0003, 0.3339, 0.0542], ["C", 0.1667, 0.5, 0.0683], ["C", 0.3333, 0.8333, 0.0683], ["C", 0.1667, 1.0, 0.0683], ["C", 0.3333, 0.3333, 0.0683], ["C", 0.5, 0.6667, 0.0683], ["C", 0.5, 0.1667, 0.0683], ["C", 0.6667, 0.5, 0.0683], ["C", 0.8333, 0.8333, 0.0683], ["C", 0.6667, 1.0, 0.0683], ["C", 0.8333, 0.3333, 0.0683], ["C", 0.0, 0.6667, 0.0683], ["C", 0.0, 0.1667, 0.0683], ["Si", 0.1667, 0.5, 0.1095], ["Si", 0.3333, 0.8333, 0.1095], ["Si", 0.1667, 1.0, 0.1095], ["Si", 0.3333, 0.3333, 0.1095], ["Si", 0.5, 0.6667, 0.1095], ["Si", 0.5, 0.1667, 0.1095], ["Si", 0.6667, 0.5, 0.1095], ["Si", 0.8333, 0.8333, 0.1095], ["Si", 0.6667, 1.0, 0.1095], ["Si", 0.8333, 0.3333, 0.1095], ["Si", 0.0, 0.6667, 0.1095], ["Si", 0.0, 0.1667, 0.1095], ["C", 0.1667, 0.6667, 0.1232], ["C", 0.3333, 0.0, 0.1232], ["C", 0.1667, 0.1667, 0.1232], ["C", 0.3333, 0.5, 0.1232], ["C", 0.5, 0.8333, 0.1232], ["C", 0.5, 0.3333, 0.1232], ["C", 0.6667, 0.6667, 0.1232], ["C", 0.8333, 0.0, 0.1232], ["C", 0.6667, 0.1667, 0.1232], ["C", 0.8333, 0.5, 0.1232], ["C", 0.0, 0.8333, 0.1232], ["C", 0.0, 0.3333, 0.1232], ["Si", 0.1667, 0.6667, 0.1643], ["Si", 0.3333, 0.0, 0.1643], ["Si", 0.1667, 0.1667, 0.1643], ["Si", 0.3333, 0.5, 0.1643], ["Si", 0.5, 0.8333, 0.1643], ["Si", 0.5, 0.3333, 0.1643], ["Si", 0.6667, 0.6667, 0.1643], ["Si", 0.8333, 0.0, 0.1643], ["Si", 0.6667, 0.1667, 0.1643], ["Si", 0.8333, 0.5, 0.1643], ["Si", 0.0, 0.8333, 0.1643], ["Si", 0.0, 0.3333, 0.1643], ["C", 1.0, 0.5, 0.1779], ["C", 0.1667, 0.8333, 0.1779], ["C", 0.0, 0.0, 0.1779], ["C", 0.1667, 0.3333, 0.1779], ["C", 0.3333, 0.6667, 0.1779], ["C", 0.3333, 0.1667, 0.1779], ["C", 0.5, 0.5, 0.1779], ["C", 0.6667, 0.8333, 0.1779], ["C", 0.5, 1.0, 0.1779], ["C", 0.6667, 0.3333, 0.1779], ["C", 0.8333, 0.6667, 0.1779], ["C", 0.8333, 0.1667, 0.1779], ["Si", 1.0, 0.5, 0.2191], ["Si", 0.1667, 0.8333, 0.2191], ["Si", 0.0, 0.0, 0.2191], ["Si", 0.1667, 0.3333, 0.2191], ["Si", 0.3333, 0.6667, 0.2191], ["Si", 0.3333, 0.1667, 0.2191], ["Si", 0.5, 0.5, 0.2191], ["Si", 0.6667, 0.8333, 0.2191], ["Si", 0.5, 1.0, 0.2191], ["Si", 0.6667, 0.3333, 0.2191], ["Si", 0.8333, 0.6667, 0.2191], ["Si", 0.8333, 0.1667, 0.2191], ["C", 0.1667, 0.6667, 0.2328], ["C", 0.3333, 0.0, 0.2328], ["C", 0.1667, 0.1667, 0.2328], ["C", 0.3333, 0.5, 0.2328], ["C", 0.5, 0.8333, 0.2328], ["C", 0.5, 0.3333, 0.2328], ["C", 0.6667, 0.6667, 0.2328], ["C", 0.8333, 0.0, 0.2328], ["C", 0.6667, 0.1667, 0.2328], ["C", 0.8333, 0.5, 0.2328], ["C", 0.0, 0.8333, 0.2328], ["C", 0.0, 0.3333, 0.2328], ["H", 0.1667, 0.6667, 0.256], ["H", 0.3333, 0.0, 0.256], ["H", 0.1667, 0.1667, 0.256], ["H", 0.3333, 0.5, 0.256], ["H", 0.5, 0.8333, 0.256], ["H", 0.5, 0.3333, 0.256], ["H", 0.6667, 0.6667, 0.256], ["H", 0.8333, 0.0, 0.256], ["H", 0.6667, 0.1667, 0.256], ["H", 0.8333, 0.5, 0.256], ["H", 0.0, 0.8333, 0.256], ["H", 0.0, 0.3333, 0.256], ["O", 0.6583, 0.8757, 0.7787], ["O", 0.1794, 0.8361, 0.9637], ["O", 0.6654, 0.3526, 0.9658], ["O", 0.4916, 0.962, 0.8865], ["Ga", 0.516, 0.8301, 0.651], ["Ga", 0.1017, 0.5704, 0.8784], ["O", 0.644, 0.8449, 0.9648], ["Ga", 0.4544, 0.9524, 0.697], ["La", 0.1913, 0.7746, 0.8132], ["O", 0.0269, 0.1571, 0.6872], ["O", 0.8707, 0.9445, 0.8997], ["La", 0.7384, 0.2384, 0.6657], ["O", 0.887, 0.4929, 0.8114], ["O", 0.6283, 0.4194, 0.6862], ["O", 0.0527, 0.0935, 0.8461], ["O", 0.8434, 0.1552, 0.6308], ["O", 0.6251, 0.9772, 0.6821], ["O", 0.7205, 0.5586, 0.853], ["La", 0.9289, 0.9988, 0.8033], ["O", 0.6413, 0.3278, 0.6314], ["La", 0.9882, 0.8436, 0.8721], ["O", 0.5096, 0.4959, 0.9617], ["O", 0.9187, 0.6875, 0.9188], ["La", 0.1943, 0.0218, 0.6688], ["O", 0.2481, 0.3874, 0.7808], ["O", 0.9435, 0.7014, 0.7582], ["O", 0.3349, 0.6751, 0.6328], ["O", 0.9585, 0.7993, 0.816], ["O", 0.6425, 0.2451, 0.8397], ["La", 0.4766, 0.1795, 0.7929], ["O", 0.2593, 0.8206, 0.6905], ["Ga", 0.496, 0.32, 0.9422], ["O", 0.6791, 0.2307, 0.7189], ["O", 0.4312, 0.256, 0.7458], ["Ga", 0.5709, 0.5013, 0.8274], ["O", 0.9746, 0.4623, 0.6301], ["O", 0.9628, 0.3954, 0.7607], ["O", 0.3394, 0.2935, 0.6834], ["O", 0.251, 0.5534, 0.8621], ["O", 0.7269, 0.9578, 0.8361], ["La", 0.7021, 0.6833, 0.6716], ["La", 0.7382, 0.0292, 0.7344], ["La", 0.2248, 0.8352, 0.7422], ["O", 0.445, 0.114, 0.6839], ["O", 0.2575, 0.9794, 0.7838], ["La", 0.2743, 0.4786, 0.6738], ["O", 0.4421, 0.9223, 0.819], ["O", 0.6529, 0.5403, 0.7889], ["O", 0.3287, 0.6576, 0.9647], ["O", 0.0075, 0.005, 0.6316], ["O", 0.1703, 0.855, 0.631], ["O", 0.3688, 0.3156, 0.912], ["Ga", 0.8728, 0.3194, 0.7964], ["O", 0.749, 0.8067, 0.7229], ["O", 0.9137, 0.6947, 0.6976], ["La", 0.222, 0.3599, 0.8323], ["O", 0.2383, 0.4662, 0.7248], ["La", 0.7418, 0.7553, 0.9339], ["Ga", 0.7849, 0.4261, 0.8495], ["O", 0.3418, 0.1764, 0.6307], ["La", 0.2959, 0.4874, 0.9253], ["Ga", 0.0595, 0.6839, 0.9401], ["O", 0.4988, 0.4939, 0.6335], ["Ga", 0.85, 0.6355, 0.7947], ["La", 0.8395, 0.4715, 0.7268], ["Ga", 0.6258, 0.9854, 0.8064], ["La", 0.0447, 0.6492, 0.6609], ["O", 0.9096, 0.4177, 0.8765], ["O", 0.8344, 0.18, 0.9638], ["Ga", 0.9998, 0.1589, 0.649], ["O", 0.599, 0.2755, 0.9132], ["O", 0.1141, 0.9653, 0.7215], ["Ga", 0.5154, 0.2598, 0.7116], ["O", 0.4704, 0.9299, 0.7365], ["O", 0.5101, 0.9874, 0.6322], ["O", 0.9891, 0.5167, 0.9644], ["O", 0.1701, 0.6383, 0.9154], ["O", 0.9669, 0.9624, 0.9642], ["O", 0.6668, 0.8238, 0.6314], ["O", 0.0604, 0.2824, 0.9034], ["La", 0.8859, 0.144, 0.8712], ["O", 0.4733, 0.6023, 0.8214], ["La", 0.4338, 0.8651, 0.9335], ["La", 0.4887, 0.6389, 0.7709], ["La", 0.1233, 0.1184, 0.9285], ["Ga", 0.9236, 0.8204, 0.7279], ["La", 0.4375, 0.1548, 0.8777], ["O", 0.9682, 0.2608, 0.8201], ["La", 0.4979, 0.7785, 0.862], ["O", 0.1989, 0.0027, 0.8941], ["O", 0.1686, 0.3267, 0.9635], ["O", 0.4873, 0.6852, 0.6794], ["La", 0.1837, 0.2146, 0.7337], ["O", 0.699, 0.1574, 0.7844], ["O", 0.9619, 0.0881, 0.7568], ["Ga", 0.4845, 0.3322, 0.6535], ["O", 0.4195, 0.3095, 0.8292], ["O", 0.8452, 0.6663, 0.6329], ["O", 0.1563, 0.322, 0.6313], ["O", 0.9485, 0.4374, 0.69], ["Ga", 0.1588, 0.4713, 0.76], ["O", 0.5132, 0.0333, 0.9664], ["O", 0.2556, 0.6601, 0.7739], ["La", 0.8226, 0.3294, 0.9316], ["O", 0.3394, 0.1747, 0.9639], ["O", 0.5171, 0.7074, 0.908], ["O", 0.1135, 0.7237, 0.8583]]}, "structure_after_r2scan": {"lattice_angstrom": [[9.228, 5.328, 0.0], [-9.228, 5.328, 0.0], [0.0, 0.0, 45.976]], "sites_fractional": [["Si", 0.9929, 0.4902, 0.5954], ["Si", 0.1687, 0.8391, 0.5958], ["Si", 0.0011, 0.9977, 0.5955], ["Si", 0.1663, 0.3319, 0.5954], ["Si", 0.3311, 0.6672, 0.5972], ["Si", 0.3352, 0.1681, 0.595], ["Si", 0.5006, 0.5001, 0.5971], ["Si", 0.6675, 0.8308, 0.5958], ["Si", 0.5011, 0.9969, 0.597], ["Si", 0.6627, 0.3328, 0.5955], ["Si", 0.8365, 0.6654, 0.5971], ["Si", 0.8348, 0.1636, 0.5949], ["C", 0.1633, 0.6652, 0.5838], ["C", 0.3371, 0.0017, 0.5824], ["C", 0.1669, 0.1655, 0.5821], ["C", 0.3335, 0.5007, 0.5836], ["C", 0.4996, 0.8308, 0.5825], ["C", 0.4991, 0.3349, 0.5818], ["C", 0.6681, 0.6647, 0.5832], ["C", 0.8337, 0.9971, 0.5822], ["C", 0.6674, 0.1662, 0.5833], ["C", 0.8307, 0.4976, 0.5822], ["C", 0.9999, 0.8326, 0.5822], ["C", 0.0002, 0.3296, 0.5813], ["Si", 0.166, 0.6664, 0.5419], ["Si", 0.3343, 0.0003, 0.5414], ["Si", 0.1665, 0.1663, 0.5412], ["Si", 0.3336, 0.5003, 0.5418], ["Si", 0.4996, 0.8326, 0.5416], ["Si", 0.4999, 0.3341, 0.5411], ["Si", 0.6669, 0.6659, 0.5418], ["Si", 0.8334, 0.9992, 0.5412], ["Si", 0.6667, 0.1665, 0.5416], ["Si", 0.8326, 0.4998, 0.5414], ["Si", 0.9996, 0.833, 0.5413], ["Si", 1.0, 0.3326, 0.5408], ["C", 0.1667, 0.5, 0.5277], ["C", 0.3333, 0.8333, 0.5277], ["C", 0.1667, 1.0, 0.5277], ["C", 0.3333, 0.3333, 0.5277], ["C", 0.5, 0.6667, 0.5277], ["C", 0.5, 0.1667, 0.5277], ["C", 0.6667, 0.5, 0.5277], ["C", 0.8333, 0.8333, 0.5277], ["C", 0.6667, 1.0, 0.5277], ["C", 0.8333, 0.3333, 0.5277], ["C", 0.0, 0.6667, 0.5277], ["C", 0.0, 0.1667, 0.5277], ["Si", 0.1667, 0.5, 0.4865], ["Si", 0.3333, 0.8333, 0.4865], ["Si", 0.1667, 1.0, 0.4865], ["Si", 0.3333, 0.3333, 0.4865], ["Si", 0.5, 0.6667, 0.4865], ["Si", 0.5, 0.1667, 0.4865], ["Si", 0.6667, 0.5, 0.4865], ["Si", 0.8333, 0.8333, 0.4865], ["Si", 0.6667, 1.0, 0.4865], ["Si", 0.8333, 0.3333, 0.4865], ["Si", 0.0, 0.6667, 0.4865], ["Si", 0.0, 0.1667, 0.4865], ["C", 0.1667, 0.6667, 0.4728], ["C", 0.3333, 0.0, 0.4728], ["C", 0.1667, 0.1667, 0.4728], ["C", 0.3333, 0.5, 0.4728], ["C", 0.5, 0.8333, 0.4728], ["C", 0.5, 0.3333, 0.4728], ["C", 0.6667, 0.6667, 0.4728], ["C", 0.8333, 0.0, 0.4728], ["C", 0.6667, 0.1667, 0.4728], ["C", 0.8333, 0.5, 0.4728], ["C", 0.0, 0.8333, 0.4728], ["C", 0.0, 0.3333, 0.4728], ["Si", 0.1667, 0.6667, 0.4317], ["Si", 0.3333, 0.0, 0.4317], ["Si", 0.1667, 0.1667, 0.4317], ["Si", 0.3333, 0.5, 0.4317], ["Si", 0.5, 0.8333, 0.4317], ["Si", 0.5, 0.3333, 0.4317], ["Si", 0.6667, 0.6667, 0.4317], ["Si", 0.8333, 0.0, 0.4317], ["Si", 0.6667, 0.1667, 0.4317], ["Si", 0.8333, 0.5, 0.4317], ["Si", 0.0, 0.8333, 0.4317], ["Si", 0.0, 0.3333, 0.4317], ["C", 1.0, 0.5, 0.4182], ["C", 0.1667, 0.8333, 0.4182], ["C", 0.0, 0.0, 0.4182], ["C", 0.1667, 0.3333, 0.4182], ["C", 0.3333, 0.6667, 0.4182], ["C", 0.3333, 0.1667, 0.4182], ["C", 0.5, 0.5, 0.4182], ["C", 0.6667, 0.8333, 0.4182], ["C", 0.5, 1.0, 0.4182], ["C", 0.6667, 0.3333, 0.4182], ["C", 0.8333, 0.6667, 0.4182], ["C", 0.8333, 0.1667, 0.4182], ["Si", 1.0, 0.5, 0.377], ["Si", 0.1667, 0.8333, 0.377], ["Si", 0.0, 0.0, 0.377], ["Si", 0.1667, 0.3333, 0.377], ["Si", 0.3333, 0.6667, 0.377], ["Si", 0.3333, 0.1667, 0.377], ["Si", 0.5, 0.5, 0.377], ["Si", 0.6667, 0.8333, 0.377], ["Si", 0.5, 1.0, 0.377], ["Si", 0.6667, 0.3333, 0.377], ["Si", 0.8333, 0.6667, 0.377], ["Si", 0.8333, 0.1667, 0.377], ["C", 0.1667, 0.6667, 0.3633], ["C", 0.3333, 0.0, 0.3633], ["C", 0.1667, 0.1667, 0.3633], ["C", 0.3333, 0.5, 0.3633], ["C", 0.5, 0.8333, 0.3633], ["C", 0.5, 0.3333, 0.3633], ["C", 0.6667, 0.6667, 0.3633], ["C", 0.8333, 0.0, 0.3633], ["C", 0.6667, 0.1667, 0.3633], ["C", 0.8333, 0.5, 0.3633], ["C", 0.0, 0.8333, 0.3633], ["C", 0.0, 0.3333, 0.3633], ["H", 0.1667, 0.6667, 0.34], ["H", 0.3333, 0.0, 0.34], ["H", 0.1667, 0.1667, 0.34], ["H", 0.3333, 0.5, 0.34], ["H", 0.5, 0.8333, 0.34], ["H", 0.5, 0.3333, 0.34], ["H", 0.6667, 0.6667, 0.34], ["H", 0.8333, 0.0, 0.34], ["H", 0.6667, 0.1667, 0.34], ["H", 0.8333, 0.5, 0.34], ["H", 0.0, 0.8333, 0.34], ["H", 0.0, 0.3333, 0.34], ["Si", 0.0018, 0.5039, 0.0001], ["Si", 0.1725, 0.8347, 0.9995], ["Si", 0.9915, 0.994, 0.9987], ["Si", 0.1661, 0.3312, 0.9983], ["Si", 0.3331, 0.6643, 0.9996], ["Si", 0.3324, 0.1664, 0.9994], ["Si", 0.4992, 0.4971, 0.9978], ["Si", 0.6619, 0.8411, 0.9994], ["Si", 0.5025, 0.008, 0.0008], ["Si", 0.6637, 0.3341, 0.0009], ["Si", 0.8336, 0.6671, 0.0082], ["Si", 0.8332, 0.1697, 0.9988], ["C", 0.1676, 0.6673, 0.0137], ["C", 0.3324, 0.0017, 0.0139], ["C", 0.1622, 0.1623, 0.0124], ["C", 0.3346, 0.4982, 0.0128], ["C", 0.4964, 0.8351, 0.0139], ["C", 0.498, 0.3338, 0.0138], ["C", 0.6653, 0.6692, 0.0119], ["C", 0.8313, 0.0016, 0.0133], ["C", 0.6696, 0.1715, 0.0144], ["C", 0.833, 0.4999, 0.0145], ["C", 0.0026, 0.8332, 0.0136], ["C", 0.0014, 0.3363, 0.0127], ["Si", 0.1675, 0.6667, 0.0546], ["Si", 0.3331, 0.0001, 0.0546], ["Si", 0.1655, 0.1659, 0.0538], ["Si", 0.3333, 0.4988, 0.054], ["Si", 0.4993, 0.8341, 0.0545], ["Si", 0.4985, 0.3327, 0.0545], ["Si", 0.6655, 0.6669, 0.0551], ["Si", 0.8329, 0.0012, 0.0542], ["Si", 0.6671, 0.1672, 0.0548], ["Si", 0.8334, 0.4991, 0.0559], ["Si", 0.0015, 0.834, 0.0554], ["Si", 0.0008, 0.3339, 0.054], ["C", 0.1667, 0.5, 0.0683], ["C", 0.3333, 0.8333, 0.0683], ["C", 0.1667, 1.0, 0.0683], ["C", 0.3333, 0.3333, 0.0683], ["C", 0.5, 0.6667, 0.0683], ["C", 0.5, 0.1667, 0.0683], ["C", 0.6667, 0.5, 0.0683], ["C", 0.8333, 0.8333, 0.0683], ["C", 0.6667, 1.0, 0.0683], ["C", 0.8333, 0.3333, 0.0683], ["C", 0.0, 0.6667, 0.0683], ["C", 0.0, 0.1667, 0.0683], ["Si", 0.1667, 0.5, 0.1095], ["Si", 0.3333, 0.8333, 0.1095], ["Si", 0.1667, 1.0, 0.1095], ["Si", 0.3333, 0.3333, 0.1095], ["Si", 0.5, 0.6667, 0.1095], ["Si", 0.5, 0.1667, 0.1095], ["Si", 0.6667, 0.5, 0.1095], ["Si", 0.8333, 0.8333, 0.1095], ["Si", 0.6667, 1.0, 0.1095], ["Si", 0.8333, 0.3333, 0.1095], ["Si", 0.0, 0.6667, 0.1095], ["Si", 0.0, 0.1667, 0.1095], ["C", 0.1667, 0.6667, 0.1232], ["C", 0.3333, 0.0, 0.1232], ["C", 0.1667, 0.1667, 0.1232], ["C", 0.3333, 0.5, 0.1232], ["C", 0.5, 0.8333, 0.1232], ["C", 0.5, 0.3333, 0.1232], ["C", 0.6667, 0.6667, 0.1232], ["C", 0.8333, 0.0, 0.1232], ["C", 0.6667, 0.1667, 0.1232], ["C", 0.8333, 0.5, 0.1232], ["C", 0.0, 0.8333, 0.1232], ["C", 0.0, 0.3333, 0.1232], ["Si", 0.1667, 0.6667, 0.1643], ["Si", 0.3333, 0.0, 0.1643], ["Si", 0.1667, 0.1667, 0.1643], ["Si", 0.3333, 0.5, 0.1643], ["Si", 0.5, 0.8333, 0.1643], ["Si", 0.5, 0.3333, 0.1643], ["Si", 0.6667, 0.6667, 0.1643], ["Si", 0.8333, 0.0, 0.1643], ["Si", 0.6667, 0.1667, 0.1643], ["Si", 0.8333, 0.5, 0.1643], ["Si", 0.0, 0.8333, 0.1643], ["Si", 0.0, 0.3333, 0.1643], ["C", 1.0, 0.5, 0.1779], ["C", 0.1667, 0.8333, 0.1779], ["C", 0.0, 0.0, 0.1779], ["C", 0.1667, 0.3333, 0.1779], ["C", 0.3333, 0.6667, 0.1779], ["C", 0.3333, 0.1667, 0.1779], ["C", 0.5, 0.5, 0.1779], ["C", 0.6667, 0.8333, 0.1779], ["C", 0.5, 1.0, 0.1779], ["C", 0.6667, 0.3333, 0.1779], ["C", 0.8333, 0.6667, 0.1779], ["C", 0.8333, 0.1667, 0.1779], ["Si", 1.0, 0.5, 0.2191], ["Si", 0.1667, 0.8333, 0.2191], ["Si", 0.0, 0.0, 0.2191], ["Si", 0.1667, 0.3333, 0.2191], ["Si", 0.3333, 0.6667, 0.2191], ["Si", 0.3333, 0.1667, 0.2191], ["Si", 0.5, 0.5, 0.2191], ["Si", 0.6667, 0.8333, 0.2191], ["Si", 0.5, 1.0, 0.2191], ["Si", 0.6667, 0.3333, 0.2191], ["Si", 0.8333, 0.6667, 0.2191], ["Si", 0.8333, 0.1667, 0.2191], ["C", 0.1667, 0.6667, 0.2328], ["C", 0.3333, 0.0, 0.2328], ["C", 0.1667, 0.1667, 0.2328], ["C", 0.3333, 0.5, 0.2328], ["C", 0.5, 0.8333, 0.2328], ["C", 0.5, 0.3333, 0.2328], ["C", 0.6667, 0.6667, 0.2328], ["C", 0.8333, 0.0, 0.2328], ["C", 0.6667, 0.1667, 0.2328], ["C", 0.8333, 0.5, 0.2328], ["C", 0.0, 0.8333, 0.2328], ["C", 0.0, 0.3333, 0.2328], ["H", 0.1667, 0.6667, 0.256], ["H", 0.3333, 0.0, 0.256], ["H", 0.1667, 0.1667, 0.256], ["H", 0.3333, 0.5, 0.256], ["H", 0.5, 0.8333, 0.256], ["H", 0.5, 0.3333, 0.256], ["H", 0.6667, 0.6667, 0.256], ["H", 0.8333, 0.0, 0.256], ["H", 0.6667, 0.1667, 0.256], ["H", 0.8333, 0.5, 0.256], ["H", 0.0, 0.8333, 0.256], ["H", 0.0, 0.3333, 0.256], ["O", 0.6476, 0.8674, 0.7778], ["O", 0.1809, 0.835, 0.9638], ["O", 0.6682, 0.3549, 0.9658], ["O", 0.5139, 0.969, 0.8874], ["Ga", 0.5172, 0.8338, 0.6515], ["Ga", 0.1107, 0.57, 0.878], ["O", 0.6455, 0.8421, 0.9645], ["Ga", 0.4641, 0.9744, 0.6965], ["La", 0.1981, 0.7808, 0.8115], ["O", 0.0368, 0.1607, 0.6866], ["O", 0.8773, 0.9423, 0.8989], ["La", 0.7487, 0.2512, 0.6654], ["O", 0.8972, 0.4925, 0.8113], ["O", 0.6386, 0.434, 0.6857], ["O", 0.0563, 0.0879, 0.8459], ["O", 0.844, 0.1567, 0.6311], ["O", 0.6304, 0.9868, 0.6825], ["O", 0.7307, 0.5564, 0.8531], ["La", 0.9313, 0.9959, 0.8031], ["O", 0.6427, 0.3284, 0.6312], ["La", 0.9985, 0.8424, 0.8717], ["O", 0.5118, 0.4955, 0.9617], ["O", 0.9214, 0.6887, 0.9196], ["La", 0.1993, 0.0287, 0.6684], ["O", 0.2532, 0.3918, 0.7821], ["O", 0.9482, 0.7069, 0.7583], ["O", 0.3333, 0.6762, 0.6333], ["O", 0.9631, 0.7968, 0.8164], ["O", 0.6562, 0.2433, 0.8401], ["La", 0.4845, 0.1817, 0.7906], ["O", 0.2702, 0.8381, 0.6897], ["Ga", 0.4986, 0.3192, 0.9419], ["O", 0.686, 0.2453, 0.7188], ["O", 0.44, 0.2756, 0.7456], ["Ga", 0.5783, 0.4955, 0.8282], ["O", 0.972, 0.4625, 0.6302], ["O", 0.9701, 0.396, 0.7608], ["O", 0.3481, 0.3027, 0.684], ["O", 0.2586, 0.5441, 0.8641], ["O", 0.7287, 0.9532, 0.8351], ["La", 0.7071, 0.6871, 0.6708], ["La", 0.7369, 0.0266, 0.7349], ["La", 0.231, 0.8411, 0.7409], ["O", 0.4586, 0.1354, 0.6824], ["O", 0.2623, 0.9889, 0.7828], ["La", 0.2792, 0.4807, 0.674], ["O", 0.4459, 0.9292, 0.8196], ["O", 0.6598, 0.5322, 0.7894], ["O", 0.33, 0.6561, 0.9645], ["O", 0.0082, 0.0057, 0.6318], ["O", 0.1723, 0.8603, 0.6309], ["O", 0.3722, 0.316, 0.912], ["Ga", 0.8811, 0.3173, 0.7963], ["O", 0.7561, 0.8107, 0.7221], ["O", 0.9273, 0.7035, 0.697], ["La", 0.2278, 0.3521, 0.8336], ["O", 0.2471, 0.4692, 0.7255], ["La", 0.7437, 0.7585, 0.9321], ["Ga", 0.7958, 0.4254, 0.8492], ["O", 0.3424, 0.1812, 0.6306], ["La", 0.299, 0.4854, 0.925], ["Ga", 0.0643, 0.6837, 0.9399], ["O", 0.5015, 0.496, 0.6336], ["Ga", 0.8574, 0.6332, 0.7948], ["La", 0.8557, 0.48, 0.7266], ["Ga", 0.6261, 0.9824, 0.8061], ["La", 0.0539, 0.6547, 0.6598], ["O", 0.9188, 0.4193, 0.8768], ["O", 0.8335, 0.1784, 0.9638], ["Ga", 0.002, 0.1608, 0.6486], ["O", 0.6034, 0.2764, 0.9132], ["O", 0.1193, 0.9719, 0.7213], ["Ga", 0.5239, 0.2778, 0.7114], ["O", 0.475, 0.961, 0.7365], ["O", 0.5093, 0.9878, 0.6324], ["O", 0.9885, 0.5171, 0.9644], ["O", 0.1753, 0.6403, 0.9151], ["O", 0.9686, 0.959, 0.9642], ["O", 0.6667, 0.8264, 0.6316], ["O", 0.0644, 0.2768, 0.903], ["La", 0.8869, 0.1405, 0.8707], ["O", 0.4819, 0.5975, 0.8226], ["La", 0.4384, 0.8636, 0.9337], ["La", 0.4951, 0.6226, 0.7715], ["La", 0.1286, 0.1159, 0.9281], ["Ga", 0.93, 0.8246, 0.7274], ["La", 0.4498, 0.1511, 0.8767], ["O", 0.9761, 0.2603, 0.8206], ["La", 0.498, 0.7762, 0.8615], ["O", 0.2089, 0.0017, 0.8934], ["O", 0.1692, 0.3242, 0.9632], ["O", 0.491, 0.6908, 0.6797], ["La", 0.1866, 0.2184, 0.7338], ["O", 0.7072, 0.1557, 0.7843], ["O", 0.9628, 0.0887, 0.7571], ["Ga", 0.489, 0.3342, 0.6535], ["O", 0.4277, 0.3036, 0.8293], ["O", 0.849, 0.6672, 0.6327], ["O", 0.1574, 0.3248, 0.6314], ["O", 0.9651, 0.445, 0.6899], ["Ga", 0.1665, 0.4767, 0.7605], ["O", 0.5115, 0.0308, 0.9663], ["O", 0.2619, 0.6665, 0.7731], ["La", 0.826, 0.329, 0.9315], ["O", 0.341, 0.1745, 0.9638], ["O", 0.522, 0.7064, 0.9073], ["O", 0.132, 0.7256, 0.8573]]}, "definitions": "The barrier for holes is the channel's valence edge less the insulator's, and that for electrons is the insulator's conduction edge less the channel's. By our own rule, the glass's valence edge passes over one filled level for every 20 anions, which in oxides usually puts it 0.2 to 0.7 eV under the highest, and with nitrogen can put it further. Its conduction edge passes over up to as many empty levels that are spread over fewer than ten atoms.", "run_times": ["r²SCAN and HSE06 on the channel's crystal (8 atoms): 8 s on 16 vCPUs (Intel Xeon).", "melt, quench and vibrations of the glass with PET-MAD, 6 runs (100 atoms): 925 to 2,149 s each on 4 vCPUs (AMD EPYC, Intel Xeon).", "r²SCAN relaxation of the glass in the DFT code, 6 runs (100 atoms): 144 to 600 s each on 16 vCPUs (AMD EPYC).", "levels of the glass in the DFT code, once with HSE06 and twice with dielectric-dependent PBE0, 6 runs (100 atoms): 343 to 1,923 s each on 16 vCPUs (AMD EPYC, Intel Xeon).", "melt and quench of the insulator on the channel with PET-MAD, 10 runs (275 atoms): 836 to 1,544 s each on 16 vCPUs (AMD EPYC, Intel Xeon).", "r²SCAN relaxation of the stack in the DFT code, 10 runs (371 atoms): 251 to 523 s each on 16 vCPUs (AMD EPYC, Intel Xeon)."]}